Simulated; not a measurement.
{"formula": "Cs2SnCl6", "space_group": "Fm-3m", "property": "surface energy and band edges", "of": {"face": "(3 3 1)", "termination": "2 Cl, with CsCl at 1.11 Å beneath it as cut"}, "method": {"name": "r²SCAN+rVV10 on a slab, with HSE06 for the band edges that are marked so", "program": "dft", "known_error": "In our tests on ten faces, ionisation energies were on average 0.4 eV off in HSE06 and 0.8 in r²SCAN, and up to 1.1 and 1.7 too low (MgO), and seven faces' affinities 0.3 and 0.4 eV off on average, and up to 0.9 and 1.2; the surface energy is untested."}, "notes": ["The band edges are the crystal's own, and leave out the face's states in the gap.", "The cut isn't flat, but goes round some atoms.", "The cut breaks 15.6 Cs–Cl (3.64 Å) bonds per nm², for the two new faces together.", "The slab is bare and stoichiometric. A learned potential (PET-OMat) chose its cut and starting positions, from which r²SCAN+rVV10 relaxed it, with its middle held. A reconstruction may have been missed.", "The values leave out spin–orbit coupling.", "The remaining notes are on the crystal's structure and ground state.", "The gap of a halide in r²SCAN+rVV10 is typically 25 to 35% too narrow, by our tests."], "structure": {"cell": {"a": 10.284}, "sites": [["Cs", "8c", 0.25, 0.25, 0.25], ["Sn", "4a", 0, 0, 0], ["Cl", "24e", 0.2384, 0, 0]], "relaxed_in": "r²SCAN+rVV10", "starting_structure": "a measured one from the Crystallography Open Database", "slab": {"atoms": 72, "thickness_A": 18.9, "surface_cell": {"a": 7.27, "b": 16.26, "gamma": 77.1}}}, "values": {"surface_energy_J_per_m2": 0.2, "ionisation_energy_eV": 7.55, "electron_affinity_eV": 4.49, "ionisation_energy_hse06_eV": 8.16, "electron_affinity_hse06_eV": 4.22, "gap_at_face_eV": 2.82, "filled_surface_states_above_valence_top_eV": 0.24, "tensile_surface_stress_averaged_over_directions_N_per_m": 0.0, "outer_atoms_move_out_from_slab_middle_A": {"Cl": -0.03}}, "ground_state": {"method": "r²SCAN+rVV10", "program": "dft", "energy_above_hull_meV_per_atom": 0, "magnetic_order": "none"}, "run_times": {"this_property": ["The learned potential PET-OMat, first guess at the structure, which DFT may not use (9 atoms): 11 s on 4 vCPUs (AMD EPYC).", "The learned potential PET-OMat, screening and relaxations of candidate slabs, 3 runs (at most 128 atoms): from 38 s (1 face) to 4.5 min (8 faces) on 16 vCPUs (AMD EPYC), summing to 6.7 min.", "r²SCAN+rVV10 relaxation in a fixed cell, 6 runs (cell with vacuum): from 13 s (36 atoms, 9 k-points, 2 steps) to 46 s (72 atoms, 3 k-points, 5 steps) on 16 vCPUs (AMD EPYC), summing to 2.6 min.", "r²SCAN+rVV10 single point, 6 runs: from 8 s (9 atoms, 45 k-points) to 35 s (27 atoms, 6 k-points, cell with vacuum) on 4 vCPUs (AMD EPYC), summing to 2.1 min.", "r²SCAN+rVV10 single point, 6 runs: from 9 s (9 atoms, 99 k-points) to 42 s (72 atoms, 9 k-points, cell with vacuum) on 16 vCPUs (AMD EPYC), summing to 2.1 min.", "r²SCAN+rVV10 single point with band energies, 3 runs (cell with vacuum): from 16 s (36 atoms, 9 k-points, bands at 7 k-points) to 1.7 min (72 atoms, 9 k-points, bands at 15 k-points) on 16 vCPUs (AMD EPYC), summing to 2.6 min.", "r²SCAN+rVV10 single point with band energies (9 atoms, 3×3×3 k-mesh, bands at 1 k-point): 6 s on 4 vCPUs (AMD EPYC).", "HSE06 single point, 4 runs: from 7 s (9 atoms, 3×3×3 k-mesh) to 58 s (45 atoms, 2 k-points, cell with vacuum) on 16 vCPUs (AMD EPYC), summing to 2.4 min.", "Together these used 4.5 vCPU-hours.", "These runs were for 3 cuts of its faces together."]}}